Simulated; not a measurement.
{"formula": "Ca2P", "space_group": "Fm-3m", "property": "optical response and colour of a metal", "method": {"name": "r²SCAN+rVV10", "program": "dft", "known_error": "In our tests on 21 metals, its reflectance near 633 nm missed the measured one by 4 percentage points in the median, but by 19 to 28 in copper, TiN and AuAl₂, and in an earlier test by 38 in VN."}, "notes": ["The spectrum is that of independent particles, without local fields or spin–orbit coupling. The free electrons' damping isn't calculated, but taken as 0.1 eV. The transitions between bands are smeared by 0.1 eV, and their lifetimes, which would smooth peaks and dips, are left out.", "A reflectance is a flat surface's at normal incidence, and the colour is that of its mirror reflection in daylight. They and ε are means over polarisations. The film is free-standing and has that mean ε, and the sunlight is AM1.5G. The sphere is far smaller than the wavelength, and a value for a range is a mean over photon energy. The dip is the lowest clear local minimum from 390 to 750 nm, and its place is only rough.", "The lowest plasmon is taken as the first energy at which ε₁ rises through zero with an ε₂ under 2, or under 5 if that zero is sharp. The strongest peak of energy loss can lie far higher."], "structure": {"cell": {"a": 6.789}, "sites": [["Ca", "8c", 0.25, 0.25, 0.25], ["P", "4a", 0, 0, 0]], "relaxed_in": "r²SCAN+rVV10", "starting_structure": "a calculated one from the Alexandria database"}, "values": {"unscreened_plasma_energy_of_free_electrons_eV": 3.41, "lowest_plasmon_eV": 1.18, "interband_onset_eV": 1.41, "width_of_clear_window_above_plasmon_eV": 0.24, "reflectance_percent": {"450 nm": 20, "550 nm": 18, "633 nm": 21, "650 nm": 22}, "permittivity_at_633_nm": {"ε1": 4.1, "ε2": 4.2}, "dip_in_reflectance": {"wavelength_nm": 510, "reflectance_percent": 18}, "interband_ε2": {"0.5 eV": 0.03, "0.75 eV": 0.12, "1 eV": 0.01, "1.25 eV": 0.24, "1.5 eV": 1.7, "2 eV": 3.9, "3 eV": 3.0, "5 eV": 7.2}, "colour_CIELAB": {"L*": 51, "a*": 4, "b*": -2, "C*": 4}, "sunlight_absorbed_by_an_opaque_piece_percent": 69, "daylight_through_a_10_nm_film_percent": 69, "absorption_of_a_small_sphere_in_water_um2_per_um3": {"400 to 700 nm": 9.9, "700 to 1350 nm": 16}, "mean_interband_ε2_from_800_to_2500_nm": 0.35}, "ground_state": {"method": "r²SCAN+rVV10", "program": "dft", "energy_above_hull_meV_per_atom": 56, "magnetic_order": "none"}, "notes_on_the_results": {"notes": ["With the transitions between bands, the lowest plasmon lies at 1.18 eV, where the mean ε₁ rises through zero and ε₂, with the free electrons' part, is 0.81.", "Up to 8 eV, the mean ε₂ of the transitions between bands has local peaks of 4.3 at 1.9 eV, 10 at 4.5 eV and 6.9 at 6.3 eV. It first reaches 1 at 1.41 eV. It stays under 1 from the plasmon up to 1.41 eV, which is a clear window of 0.24 eV.", "Between 0.5 and 5 eV, a small sphere of it in water absorbs with its most prominent peak at 1.01 eV, where its cross-section for each volume is 96 μm² per μm³ and ε is −3.5 + 1.1i. The sphere's plasmon needs ε₁ near −3.5 and a small ε₂."]}, "run_times": {"this_property": ["r²SCAN+rVV10 single point with independent-particle optics (3 atoms, 9×9×9 k-mesh, 46 bands, k·p interpolation between the k-points): 17 s on 4 vCPUs (AMD EPYC)."]}}